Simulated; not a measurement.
{"formula": "C12H19NO6", "space_group": "P2_1", "property": "electric field gradients and quadrupole couplings", "method": {"name": "r²SCAN+rVV10", "program": "dft", "known_error": "In our tests on 74 crystals, 83 quadrupole couplings of various elements lay typically 10% from the measured ones, and within 25% four times in five, though small ones can be far off."}, "notes": ["The gradients are for atoms at rest. Vzz is the tensor's principal value of largest size. A coupling is the size of eQVzz/h, for the isotope's tabulated quadrupole moment Q (Stone, IAEA, INDC(NDS)-0833, 2021). A site's number counts its element's sites in the structure's order.", "Our tests had no ²H, and no ¹⁴N in a molecule. Where water or a CH₃, NH₃ or NH₄ group turns, a measured coupling is an average, and can be far smaller.", "The remaining notes are on the crystal's structure and ground state.", "In a crystal of molecules, the gap in r²SCAN+rVV10 was typically 35 to 45% narrower than by G₀W₀ in our tests."], "caution": "Some of these results are doubtful; see the notes after them.", "values": {"sites": {"C1": {"Vzz_1e21_V_per_m2": 1.82, "asymmetry": 0.31}, "C2": {"Vzz_1e21_V_per_m2": 1.82, "asymmetry": 0.39}, "C3": {"Vzz_1e21_V_per_m2": 3.32, "asymmetry": 0.81}, "C4": {"Vzz_1e21_V_per_m2": 2.03, "asymmetry": 0.5}, "C5": {"Vzz_1e21_V_per_m2": 3.27, "asymmetry": 0.88}, "C6": {"Vzz_1e21_V_per_m2": 2.83, "asymmetry": 0.3}, "C7": {"Vzz_1e21_V_per_m2": -3.96, "asymmetry": 0.82}, "C8": {"Vzz_1e21_V_per_m2": 2.14, "asymmetry": 0.24}, "C9": {"Vzz_1e21_V_per_m2": 3.74, "asymmetry": 0.19}, "C10": {"Vzz_1e21_V_per_m2": 3.98, "asymmetry": 0.12}, "C11": {"Vzz_1e21_V_per_m2": 3.9, "asymmetry": 0.29}, "C12": {"Vzz_1e21_V_per_m2": 3.71, "asymmetry": 0.13}, "H1": {"Vzz_1e21_V_per_m2": 2.91, "asymmetry": 0.14, "isotope": "2H", "quadrupole_coupling_size_MHz": 0.201, "highest_NQR_line_MHz": 0.158}, "H2": {"Vzz_1e21_V_per_m2": 2.71, "asymmetry": 0.05, "isotope": "2H", "quadrupole_coupling_size_MHz": 0.188, "highest_NQR_line_MHz": 0.143}, "H3": {"Vzz_1e21_V_per_m2": 2.99, "asymmetry": 0.06, "isotope": "2H", "quadrupole_coupling_size_MHz": 0.207, "highest_NQR_line_MHz": 0.158}, "H4": {"Vzz_1e21_V_per_m2": 2.52, "asymmetry": 0.05, "isotope": "2H", "quadrupole_coupling_size_MHz": 0.174, "highest_NQR_line_MHz": 0.133}, "H5": {"Vzz_1e21_V_per_m2": 2.91, "asymmetry": 0.06, "isotope": "2H", "quadrupole_coupling_size_MHz": 0.201, "highest_NQR_line_MHz": 0.154}, "H6": {"Vzz_1e21_V_per_m2": 2.63, "asymmetry": 0.05, "isotope": "2H", "quadrupole_coupling_size_MHz": 0.181, "highest_NQR_line_MHz": 0.138}, "H7": {"Vzz_1e21_V_per_m2": 3.0, "asymmetry": 0.11, "isotope": "2H", "quadrupole_coupling_size_MHz": 0.207, "highest_NQR_line_MHz": 0.161}, "H8": {"Vzz_1e21_V_per_m2": 2.54, "asymmetry": 0.06, "isotope": "2H", "quadrupole_coupling_size_MHz": 0.176, "highest_NQR_line_MHz": 0.134}, "H9": {"Vzz_1e21_V_per_m2": 3.44, "asymmetry": 0.18, "isotope": "2H", "quadrupole_coupling_size_MHz": 0.237, "highest_NQR_line_MHz": 0.189}, "H10": {"Vzz_1e21_V_per_m2": 2.65, "asymmetry": 0.1, "isotope": "2H", "quadrupole_coupling_size_MHz": 0.183, "highest_NQR_line_MHz": 0.142}, "H11": {"Vzz_1e21_V_per_m2": 2.63, "asymmetry": 0.06, "isotope": "2H", "quadrupole_coupling_size_MHz": 0.182, "highest_NQR_line_MHz": 0.139}, "H12": {"Vzz_1e21_V_per_m2": 2.56, "asymmetry": 0.07, "isotope": "2H", "quadrupole_coupling_size_MHz": 0.177, "highest_NQR_line_MHz": 0.136}, "H13": {"Vzz_1e21_V_per_m2": 2.63, "asymmetry": 0.08, "isotope": "2H", "quadrupole_coupling_size_MHz": 0.182, "highest_NQR_line_MHz": 0.14}, "H14": {"Vzz_1e21_V_per_m2": 2.68, "asymmetry": 0.08, "isotope": "2H", "quadrupole_coupling_size_MHz": 0.185, "highest_NQR_line_MHz": 0.143}, "H15": {"Vzz_1e21_V_per_m2": 2.75, "asymmetry": 0.08, "isotope": "2H", "quadrupole_coupling_size_MHz": 0.19, "highest_NQR_line_MHz": 0.147}, "H16": {"Vzz_1e21_V_per_m2": 2.65, "asymmetry": 0.08, "isotope": "2H", "quadrupole_coupling_size_MHz": 0.183, "highest_NQR_line_MHz": 0.141}, "H17": {"Vzz_1e21_V_per_m2": 3.1, "asymmetry": 0.17, "isotope": "2H", "quadrupole_coupling_size_MHz": 0.214, "highest_NQR_line_MHz": 0.17}, "H18": {"Vzz_1e21_V_per_m2": 2.92, "asymmetry": 0.18, "isotope": "2H", "quadrupole_coupling_size_MHz": 0.202, "highest_NQR_line_MHz": 0.161}, "H19": {"Vzz_1e21_V_per_m2": 2.63, "asymmetry": 0.04, "isotope": "2H", "quadrupole_coupling_size_MHz": 0.182, "highest_NQR_line_MHz": 0.138}, "O1": {"Vzz_1e21_V_per_m2": 16.3, "asymmetry": 0.96, "isotope": "17O", "quadrupole_coupling_size_MHz": 10.1, "highest_NQR_line_MHz": 2.69}, "O2": {"Vzz_1e21_V_per_m2": 13.2, "asymmetry": 0.07, "isotope": "17O", "quadrupole_coupling_size_MHz": 8.16, "highest_NQR_line_MHz": 2.44}, "O3": {"Vzz_1e21_V_per_m2": 17.8, "asymmetry": 0.97, "isotope": "17O", "quadrupole_coupling_size_MHz": 11.0, "highest_NQR_line_MHz": 2.92}, "O4": {"Vzz_1e21_V_per_m2": 17.3, "asymmetry": 0.98, "isotope": "17O", "quadrupole_coupling_size_MHz": 10.7, "highest_NQR_line_MHz": 2.84}, "O5": {"Vzz_1e21_V_per_m2": 15.0, "asymmetry": 0.99, "isotope": "17O", "quadrupole_coupling_size_MHz": 9.28, "highest_NQR_line_MHz": 2.46}, "O6": {"Vzz_1e21_V_per_m2": -16.0, "asymmetry": 0.93, "isotope": "17O", "quadrupole_coupling_size_MHz": 9.91, "highest_NQR_line_MHz": 2.65}, "N": {"Vzz_1e21_V_per_m2": -10.2, "asymmetry": 0.27, "Vzz_axis": "at 70° to the line to its nearest atom, an H", "isotope": "14N", "quadrupole_coupling_size_MHz": 5.06, "highest_NQR_line_MHz": 4.14}}}, "structure": {"cell": {"a": 9.646, "b": 6.077, "c": 11.425, "beta": 111.85}, "sites": [["C", "2a", 0.0115, 0.0185, 0.1097], ["C", "2a", 0.0515, 0.8428, 0.1991], ["C", "2a", 0.0688, 0.2062, 0.8334], ["C", "2a", 0.1038, 1, 0.781], ["C", "2a", 0.131, 0.4784, 0.9702], ["C", "2a", 0.159, 0.6877, 0.5868], ["C", "2a", 0.252, 0.5209, 0.547], ["C", "2a", 0.2629, 0.8668, 0.6659], ["C", "2a", 0.3792, 0.7539, 0.7801], ["C", "2a", 0.376, 0.4787, 0.4065], ["C", "2a", 0.429, 0.9477, 0.1542], ["C", "2a", 0.4637, 0.5784, 0.7369], ["H", "2a", 0.0284, 0.1732, 0.5639], ["H", "2a", -0.0002, 0.9125, 0.729], ["H", "2a", 0.0785, 0.158, 0.1052], ["H", "2a", 0.11, 0.596, 0.6452], ["H", "2a", 0.1532, 0.8216, 0.2806], ["H", "2a", 0.1689, 0.8935, 0.86], ["H", "2a", 0.2081, 0.5615, 0.0518], ["H", "2a", 0.182, 0.3831, 0.4965], ["H", "2a", 0.252, 0.1773, 0.7275], ["H", "2a", 0.2883, 0.3704, 0.3442], ["H", "2a", 0.3207, 0.9408, 0.6092], ["H", "2a", 0.324, 0.6718, 0.8366], ["H", "2a", 0.3492, 0.0597, 0.0885], ["H", "2a", 0.3672, 0.8321, 0.1902], ["H", "2a", 0.4229, 0.576, 0.35], ["H", "2a", 0.4646, 0.3782, 0.4729], ["H", "2a", 0.4734, 0.1809, 0.8773], ["H", "2a", 0.5012, 0.8764, 0.9455], ["H", "2a", 0.4718, 0.161, 0.3118], ["O", "2a", 0.0479, 0.784, 0.4828], ["O", "2a", 0.1817, 0.2887, 0.9368], ["O", "2a", 0.3151, 0.628, 0.4701], ["O", "2a", 0.363, 0.4233, 0.6541], ["O", "2a", 0.4836, 0.9109, 0.8564], ["O", "2a", 0.4943, 0.3314, 0.9114], ["N", "2a", 0.1813, 0.0479, 0.6949]], "relaxed_in": "r²SCAN+rVV10", "starting_structure": "a measured one from the Crystallography Open Database"}, "ground_state": {"method": "r²SCAN+rVV10", "program": "dft", "energy_above_hull_meV_per_atom": 230, "magnetic_order": "none"}, "notes_on_the_results": {"notes": ["By Löwdin's projections, N's p orbital along the axis of Vzz holds 1.69 electrons, and the two across it 1.19 each on average. These counts move charge from anions to cations, so they compare only between sites with like neighbours, and to about 0.03 electron. In our tests such counts followed large changes of a gradient, but not always those of about 10%.", "Where the asymmetry is near 1, Vzz's sign and axis say little."]}, "run_times": {"this_property": ["r²SCAN+rVV10 single point with electric field gradients (76 atoms, 72 k-points): 32 s on 16 vCPUs (Intel Xeon).", "r²SCAN+rVV10 single point (76 atoms, 72 k-points): 37 s on 16 vCPUs (AMD EPYC).", "Together these used 18 vCPU-minutes."]}}